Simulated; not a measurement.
{"formula": "Mn6RuRh", "space_group": "P4/mmm", "property": "magnetic ground state among collinear orders", "method": {"name": "r²SCAN", "program": "dft", "known_error": "On metals of V to Ni other than oxides and halides in our tests, it told rightly whether a magnet has a net moment or is an antiferromagnet in 82 of 96, made strong magnets' net moments 14% too large on average, and gave moments to 13 of 22 that have no magnetic order. Its competing phases and elements may have used any of our builds. Put on one zero, their energies agreed within 0.13 meV per atom in nine of ten, but about one magnetic run in fifty ended in another state."}, "notes": ["The moments are spins alone, and a site's is that within a sphere whose radius is about 0.4 of its atom's shortest bond.", "A label such as Mn1 counts that element's sites, in the structure's order.", "Moments that are too large can reverse the polarisation's sign, as they do in iron.", "In our tests r²SCAN made most magnetic metals' net moments too large, a few by over half. A weak moment can be several times too large, and even a large one may not be real.", "r²SCAN's large moments on Mn made several metals' volumes over 5% too large in our tests."], "caution": "Some of these results are doubtful; see the notes after them.", "structure": {"cell": {"a": 5.616, "c": 3.549}, "sites": [["Mn", "2e", 0, 0.5, 0.5], ["Mn", "4j", 0.2499, 0.2499, 0], ["Ru", "1b", 0, 0, 0.5], ["Rh", "1d", 0.5, 0.5, 0.5]], "relaxed_in": "r²SCAN", "starting_structure": "a calculated one from the Alexandria database"}, "values": {"magnetic_order": "ferrimagnetic", "kind_of_order_is_decided_in_this_method": true, "net_moment_μB_per_formula_unit": 8.31, "magnetisation_T": 0.86, "site_moments_μB": {"Mn1": -3.74, "Mn2": 3.73, "Ru": 0.41, "Rh": 0.35}, "spin_polarisation_at_fermi_level_percent": -13, "list_of_orders": [{"order": "the ground state's order (spins opposed in all of the Mn1–Mn2 pairs at 2.66 Å, none of the Mn2–Mn2 pairs at 2.81 Å and none of the Mn1–Mn1 pairs at 3.55 Å)", "energy_meV_per_magnetic_atom": -403}, {"order": "spins opposed in half of the Mn1–Mn2 pairs at 2.66 Å, all of the Mn2–Mn2 pairs at 2.81 Å and none of the Mn1–Mn1 pairs at 3.55 Å", "energy_meV_per_magnetic_atom": -323}, {"order": "spins opposed in half of the Mn1–Mn2 pairs at 2.66 Å, half of the Mn2–Mn2 pairs at 2.81 Å and none of the Mn1–Mn1 pairs at 3.55 Å", "energy_meV_per_magnetic_atom": -299}, {"order": "parallel spins", "energy_meV_per_magnetic_atom": 0}]}, "ground_state": {"method": "r²SCAN", "program": "dft", "energy_above_hull_meV_per_atom": 6}, "notes_on_the_results": {"notes": ["By their coarse meshes of k-points, the list's energies can be several meV off.", "The polarisation is averaged over about 0.1 eV, and is negative since it favours the minority spin.", "Spins are opposed in all of the Mn1–Mn2 pairs at 2.66 Å and in none of the Mn2–Mn2 pairs at 2.81 Å.", "This is the lowest state found from 34 collinear starts. The list's distances and energies, per Mn, are from rougher runs with fewer k-points, on one structure close to the final one. With the two compared states relaxed and with the full k-points, this state lies 319 meV per Mn below parallel spins. The list leaves out further states, from −270 up."]}}